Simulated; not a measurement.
{"formula": "PtAu2In4", "space_group": "P-1", "property": "Mössbauer parameters", "of": {"nucleus": "197Au"}, "method": {"name": "r²SCAN", "program": "dft", "known_error": "Those of linear gold(I) were 11 to 38% too small, and those of square-planar gold(III) up to 1.9 mm/s off, most of all where the measured one is near zero."}, "notes": ["Spin–orbit coupling is left out, which can move the gradients at and beside Pt, Au and In. In our tests it moved some heavy elements' by next to nothing, and Bi's in Bi₂Se₃ by over half.", "The line was fitted to shifts from −1.47 to +2.45 mm/s, so one outside that range may be further off."], "values": {"sites": {"Au": {"isomer_shift_mm_per_s": null, "quadrupole_splitting_mm_per_s": -2.88, "Vzz_1e21_V_per_m2": -27.1, "asymmetry": 0.05, "Vzz_axis": "towards a neighbouring Pt"}}}, "structure": {"cell": {"a": 3.974, "b": 6.594, "c": 7.144, "alpha": 117.57, "beta": 105.65, "gamma": 91.25}, "sites": [["Pt", "1a", 0, 0, 0], ["Au", "2i", 0.2419, 0.2254, 0.4873], ["In", "2i", 0.1084, 0.7354, 0.2083], ["In", "2i", 0.3777, 0.6984, 0.7676]], "relaxed_in": "r²SCAN", "starting_structure": "a calculated one from the Alexandria database"}, "ground_state": {"method": "r²SCAN", "program": "dft", "energy_above_hull_meV_per_atom": 85, "magnetic_order": "none"}, "notes_on_the_results": {"notes": ["The parameters are for atoms at rest. Velocities are for the γ ray of 77.3 keV. The splitting has the sign of eQVzz, for the ground level's tabulated quadrupole moment Q of +547 mb (Stone, IAEA, INDC(NDS)-0833, 2021).", "At Au the isomer shift comes out as +3.76 mm/s.", "By Löwdin's projections in the DFT code, Au's d orbitals hold 9.64 electrons, and dxy + dx²−y² − (dxz + dyz)/2 − dz² is +0.03, with z along the axis of Vzz. These counts move charge from anions to cations, so they compare only between sites with like neighbours, and to about 0.03 electron. A positive imbalance makes Vzz more positive, but uneven p orbitals, which aren't counted, often outweigh it.", "The isomer shift is against a source in Pt, from the density at the nucleus by a straight line that is fitted to the measured shifts of 12 sites. It misses those by nearly a fifth of their range, so the shift isn't given as a value."]}, "run_times": {"this_property": ["r²SCAN single point with electric field gradients (7 atoms, 2,856 k-points): 60 s on 16 vCPUs (Intel Xeon).", "r²SCAN single point with electric field gradients on a coarser k-mesh as a check (7 atoms, 1,296 k-points): 19 s on 16 vCPUs (Intel Xeon).", "r²SCAN single point (7 atoms, 588 k-points): 20 s on 16 vCPUs (AMD EPYC).", "Together these used 26 vCPU-minutes."]}}